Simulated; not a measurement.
{"film": "amorphous WO₃", "guest": "W", "charge": "+6", "method": "Plane-wave PAW DFT in our DFT code, at Γ, in fixed periodic cells with one added atom of the guest. Many starts were proposed by a learned potential, and r²SCAN found every structure here, with a cutoff of 330 eV, coarse grids and a held total spin. Energies are single points at those structures, with a free spin and the program's search for lower electronic states, in r²SCAN, r²SCAN+rVV10 and PBEsol at 570 eV, and in HSE06 and DD-PBE0 at 510 eV. (The cutoffs are smooth, and the program's warnings quote their upper ends, 10% higher.) Another method may prefer another site, spin or path than r²SCAN's. DD-PBE0 is PBE0 with 1/ε∞ of exact exchange, here 0.29. A full shell with a wide gap was tested for a magnetic state only in r²SCAN. There is no spin–orbit coupling, and no thermal or zero-point term. A cell's highest filled and lowest empty Kohn–Sham levels are given where they lie at the guest, shifted for its images, which can put them outside the gap.", "cells": "The film is modelled by 6 periodic cells, with no surface, which were chosen from 7 for a low energy and a wide gap. First the learned potential PET-MAD-S 1.6 quenched them from the melt at a median rate of about 70 K/ps, with springs to keep hot anions from pairing. r²SCAN, in an earlier build of our DFT code, then aged each by keeping whichever of over 100 local disturbances lowered it, and r²SCAN+rVV10 relaxed it to zero stress. The cells that are wide enough to use are open ones, with large voids and many terminal O. This record uses 2 of them.", "check_against_measurements": "This film and charge haven't been checked. In the method's main check, which it missed, singly charged ions' barriers in SiO₂ and As₂Se₃ were about a quarter too low. Six looser comparisons were from 56% too low to 31% too high, and four disputed or doubtful measurements were missed by factors of 2 to 9.", "known_errors": "Cells' barriers scatter by a median 21% of their mean. A missed chain leaves a barrier too high, and a missed site too low. Searched twice as hard from another seed, 11 barriers under 2.8 eV moved by a mean of 7% (37% at worst). Higher ones are usually too high: 11 moved by a mean of 12% (39% at worst), mostly downwards. The RPA, at r²SCAN's structures, differed from 113 full shells' barriers by a mean of 4%, and VASP's r²SCAN from 14 barriers by 1%. In cells four times as large, 9 barriers at charge +1 moved by a mean of 1.4%, and 3 other saddles weren't found again. Real films have rarer and deeper traps, and other defects, than a few small cells do.", "film_alone": {"atoms_in_a_cell": {"O": 81, "W": 27}, "density_g_per_cm3": 5.0, "gap_at_Γ_eV": {"r²SCAN": 2.71, "r²SCAN+rVV10": 2.71, "PBEsol": 2.35, "HSE06": 3.7, "DD-PBE0": 4.81}}, "definitions": "A cell's barrier is the highest top on the lowest chain of hops found that takes the guest from its lowest site to a site at least 10 Å away, and counts from the lowest site. The search, in r²SCAN, pulled the guest from the low sites in many directions, ran elastic bands between some of them, converged the saddles that mattered, and relaxed to both sides of each. The other methods were run only at the first site and r²SCAN's one or two highest tops, so they can miss their own highest. It's that atom's own barrier, with no field and no other defect. The charge is the whole cell's, and the barrier has no correction for its images. The film's strain energy is that of its atoms as they stand, with the guest taken away, over the untouched film. Its lasting change compares the last site with the first, each emptied and relaxed. Two of the film's atoms count as bonded up to 0.33 Å over their covalent radii's sum, unless both are Si, Ge, B or P and they share two or more N, O or C neighbours. A bond is listed as broken or made only if their distance also changes by over 0.5 Å, and a metal's contacts with metals, Si or Ge aren't listed.", "this_charge's_mean_energy_over_the_stablest_at_mid-gap_eV": {"r²SCAN": 0.0, "HSE06": 0.0}, "methods_spread_percent_of_r²SCAN's": 7, "methods_agree_on_the_cells'_order": true, "by_cell": {"cell 1": {"search": "773 pulls and 26 bands met 518 sites and 79 converged saddles, in 50,396 force calls, of which the last 9,548 gained little or nothing. It had gone on from a lower site that was found after it first ended.", "r²SCAN": {"lowest_site": {"film's_bonds_changed": {"broken": {"W–O": 16}, "made": {"W–O": 13}}, "neighbours_Å": "O 1.76, O 1.78, O 1.79, O 1.81", "guest's_Bader_charge_e": 3.06, "cell's_moment_μB": 0, "film's_strain_energy_eV": 11.81, "atoms_within_3.6_Å_of_the_guest_xyz": "O 1.29 0.29 1.16; O -1.01 -1.27 0.74; O -1.03 1.46 0.03; O 0.75 -0.52 -1.57; O -2.21 0.57 2.12; O -2.09 0.07 -2.46; O 2.19 -2.41 -0.47; W -2.46 -1.31 2.19; W 2.37 -1.58 -2.19"}, "highest_top": {"distance_from_the_lowest_site_Å": 6.3, "film's_bonds_changed_since_then": {"broken": {"W–O": 7}, "made": {"W–O": 3}}, "neighbours_Å": "O 1.69, O 1.69, O 1.91, O 1.95", "guest's_Bader_charge_e": 2.9, "cell's_moment_μB": 0, "film's_strain_energy_eV": 15.02, "atoms_within_3.6_Å_of_the_guest_xyz": "O 0.36 0.45 -1.59; O -1.28 1.00 0.49; O 1.50 0.46 1.10; O -0.74 -1.79 -0.19; O -0.15 3.19 -1.18"}, "hops": [{"top_eV": 3.09, "neighbours_at_the_top_Å": "O 1.77, O 1.82, O 1.84, O 1.84, O 2.31, O 2.68", "next_site_eV": 1.71, "neighbours_there_Å": "O 1.69, O 1.74, O 1.86, O 1.89", "guest_moves_Å": 3.9, "film's_largest_move_Å": 4.2, "lesser_sites_passed": 6}, {"top_eV": 3.25, "neighbours_at_the_top_Å": "O 1.70, O 1.72, O 1.96, O 1.97, O 2.47", "next_site_eV": 1.84, "neighbours_there_Å": "O 1.69, O 1.76, O 1.98, O 2.01, O 2.02", "guest_moves_Å": 1.9, "film's_largest_move_Å": 3.3, "lesser_sites_passed": 1}, {"top_eV": 3.63, "neighbours_at_the_top_Å": "O 1.69, O 1.69, O 1.91, O 1.95", "next_site_eV": 2.47, "neighbours_there_Å": "O 1.69, O 1.69, O 1.93, O 1.94", "guest_moves_Å": 3.0, "film's_largest_move_Å": 4.1, "lesser_sites_passed": 2}, {"top_eV": 3.4, "top_is": "the highest point of a pull or a band, as no saddle converged", "neighbours_at_the_top_Å": "O 1.69, O 1.70, O 1.96, O 2.11, O 2.25", "next_site_eV": 2.25, "neighbours_there_Å": "O 1.68, O 1.76, O 1.87, O 1.90", "guest_moves_Å": 1.9, "film's_largest_move_Å": 3.3}, {"top_eV": 3.24, "neighbours_at_the_top_Å": "O 1.69, O 1.69, O 1.90, O 1.97, O 2.88", "next_site_eV": 1.37, "neighbours_there_Å": "O 1.68, O 1.78, O 1.86, O 1.90, O 2.70", "guest_moves_Å": 1.9, "film's_largest_move_Å": 4.9, "lesser_sites_passed": 5}, {"top_eV": 2.89, "neighbours_at_the_top_Å": "O 1.71, O 1.82, O 1.88, O 1.91, O 2.09", "next_site_eV": 1.45, "neighbours_there_Å": "O 1.70, O 1.83, O 1.85, O 1.93, O 2.09", "guest_moves_Å": 1.5, "film's_largest_move_Å": 4.4}], "film's_bonds_changed_at_the_end": {"broken": {"W–O": 5}, "made": {"W–O": 5}}, "lasting_change_in_the_film_eV": 0.27}}, "cell 2": {"search": "203 pulls and 5 bands met 209 sites and 4 converged saddles, in 14,553 force calls, of which the last 5,538 gained little or nothing.", "r²SCAN": {"lowest_site": {"film's_bonds_changed": {"broken": {"W–O": 15}, "made": {"W–O": 12}}, "neighbours_Å": "O 1.79, O 1.81, O 1.82, O 1.83, O 1.97", "guest's_Bader_charge_e": 3.16, "cell's_moment_μB": 0, "film's_strain_energy_eV": 12.9, "atoms_within_3.6_Å_of_the_guest_xyz": "O 1.70 -0.54 0.19; O 0.03 1.10 1.44; O -0.24 1.36 -1.19; O -1.37 -0.96 0.73; O -0.22 -1.22 -1.53; O -1.33 0.22 -3.24; W -1.64 -1.77 -2.56; W 1.09 2.43 2.41"}, "highest_top": {"distance_from_the_lowest_site_Å": 1.1, "film's_bonds_changed_since_then": {"broken": {"W–O": 3}, "made": {"W–O": 4}}, "neighbours_Å": "O 1.73, O 1.79, O 1.80, O 2.08, O 2.09", "guest's_Bader_charge_e": 3.02, "cell's_moment_μB": 0, "film's_strain_energy_eV": 15.45, "atoms_within_3.6_Å_of_the_guest_xyz": "O 1.59 -0.44 0.52; O 0.03 1.59 -0.81; O -0.87 -0.01 1.57; O -1.79 -0.66 -0.84; O 0.61 -1.21 -1.60; W -1.01 -1.57 -2.18; O -0.99 -2.63 1.00; O 1.62 2.42 1.14; O -0.92 0.51 -2.95; W -1.94 -1.65 2.28; W -0.63 2.26 -2.63"}, "hops": [{"top_eV": 4.11, "top_is": "the highest point of a pull or a band, as no saddle converged", "neighbours_at_the_top_Å": "O 1.73, O 1.79, O 1.80, O 2.08, O 2.09", "next_site_eV": 0.7, "neighbours_there_Å": "O 1.73, O 1.79, O 1.89, O 1.95, O 2.05", "guest_moves_Å": 2.1, "film's_largest_move_Å": 4.0, "lesser_sites_passed": 3}, {"top_eV": 2.32, "neighbours_at_the_top_Å": "O 1.68, O 1.85, O 1.89, O 2.01, O 2.14, O 2.47", "next_site_eV": 1.04, "neighbours_there_Å": "O 1.68, O 1.90, O 1.94, O 1.98, O 1.99, O 2.29", "guest_moves_Å": 2.6, "film's_largest_move_Å": 2.6, "lesser_sites_passed": 5}, {"top_eV": 2.67, "top_is": "the highest point of a pull or a band, as no saddle converged", "neighbours_at_the_top_Å": "O 1.68, O 1.76, O 1.82, O 1.87", "next_site_eV": 1.09, "neighbours_there_Å": "O 1.68, O 1.85, O 1.85, O 1.89, O 2.05", "guest_moves_Å": 1.4, "film's_largest_move_Å": 2.8, "lesser_sites_passed": 3}, {"top_eV": 3.12, "top_is": "the highest point of a pull or a band, as no saddle converged", "neighbours_at_the_top_Å": "O 1.67, O 1.86, O 1.89, O 1.91, O 2.36, O 2.51", "next_site_eV": 1.15, "neighbours_there_Å": "O 1.68, O 1.87, O 1.87, O 1.92, O 1.99", "guest_moves_Å": 0.3, "film's_largest_move_Å": 1.0}, {"top_eV": 3.4, "neighbours_at_the_top_Å": "O 1.68, O 1.71, O 1.95, O 2.10, O 2.24", "next_site_eV": 1.5, "neighbours_there_Å": "O 1.69, O 1.69, O 1.90, O 1.93", "guest_moves_Å": 3.8, "film's_largest_move_Å": 4.3, "lesser_sites_passed": 3}, {"top_eV": 3.6, "top_is": "the highest point of a pull or a band, as no saddle converged", "neighbours_at_the_top_Å": "O 1.69, O 1.71, O 1.97, O 2.03", "next_site_eV": 0.86, "neighbours_there_Å": "O 1.69, O 1.80, O 1.83, O 1.84, O 2.35", "guest_moves_Å": 2.4, "film's_largest_move_Å": 3.3, "lesser_sites_passed": 1}], "film's_bonds_changed_at_the_end": {"broken": {"W–O": 9}, "made": {"W–O": 5}}, "lasting_change_in_the_film_eV": -0.25}}}, "doubts": ["Some of these results are doubtful; see the notes after them."], "notes_on_the_results": {"doubts": ["In cell 1 the guest leaves the film damaged, so a lower way probably exists, which may be a collective one.", "The highest top in cell 2 is the highest point of a pull or a band, as no saddle converged, so it's rough, and more often too high than too low.", "In the single step over the highest top in cell 2, one of the film's atoms moves 3.2 Å, and the guest only 0.4 Å. That may be what frees the guest, or a lower chain may avoid it."]}, "run_times": ["further relaxations at one charge, in r²SCAN at the searches' cutoff, in our DFT code, 2 runs (109 atoms): 190 to 207 s each on one H100.", "a stretch of the search for hops, in r²SCAN at the searches' cutoff, in our DFT code, 7 runs (109 atoms): 363 to 2,307 s each on one H100.", "searches for saddles and their ends with a learned potential, and not DFT, 6 runs (109 atoms): 831 to 1,020 s each on one shared H100.", "relaxations of the film with the guest taken out, in r²SCAN at the searches' cutoff, in our DFT code, 3 runs (108 atoms): 562 to 1,749 s each on 4 vCPUs (AMD EPYC 9755).", "single points in r²SCAN, with the search for lower states, in our DFT code, 9 runs (108 to 109 atoms): 303 to 4,487 s each on 8 vCPUs (AMD EPYC 9755).", "single points in r²SCAN, then r²SCAN+rVV10, then PBEsol, with the search for lower states, in our DFT code, 4 runs (109 atoms): 162 to 336 s each on 8 vCPUs (AMD EPYC 9755).", "single points in HSE06, then DD-PBE0, with the search for lower states, in our DFT code, 4 runs (109 atoms): 21 to 27 s each on one H100.", "single point with r²SCAN, then the RPA, in our DFT code, 2 runs (109 atoms): 88 to 91 s each on one H100."]}